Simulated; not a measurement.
{"formula": "Cd3ZnTe4", "space_group": "P-43m", "property": "a calculation that gave no result", "of": {"calculation": "a search for hops in a learned potential", "settings": {"ion": "Te", "by": "interstitial"}}, "method": {"name": "a search for hops in a learned potential, for the crystal as relaxed in r²SCAN+rVV10", "program": "UPET 0.3.1, and the DFT code"}, "notes": ["The remaining notes are on the crystal's structure and ground state.", "The gap in r²SCAN+rVV10 is typically 20 to 30% too narrow, by our tests.", "With spin–orbit coupling a gap in r²SCAN+rVV10 is usually too narrow, so it needn't be nearer the real one than the gap without."], "structure": {"cell": {"a": 6.406}, "sites": [["Cd", "3c", 0, 0.5, 0.5], ["Zn", "1a", 0, 0, 0], ["Te", "4e", 0.2393, 0.2393, 0.2393]], "relaxed_in": "r²SCAN+rVV10", "starting_structure": "an ordered model of a disordered alloy, made by putting other elements into a structure from the Materials Project or the Crystallography Open Database and relaxing it with the learned potential PET-OMat"}, "ground_state": {"method": "r²SCAN+rVV10", "program": "dft", "energy_above_hull_meV_per_atom": 8, "magnetic_order": "none"}, "notes_on_the_results": {"notes": ["No barrier is given for interstitial Te, since the learned potential PET-MAD lets the extra Te bond to another, as a neutral atom would and an ion wouldn't, so it may have missed the ion's own hops. So DFT had no sound path to calculate. The search ran in the learned potential PET-MAD, in a supercell of 64 atoms that repeats every 12.8 Å, with the crystal's lattice held. The interstitial and its saddles were then relaxed again in a cell of 256 atoms (22.2 Å), whose energies are given. The potential has no notion of charge. The interstitial can rest in several forms. Form A is a pair of Te atoms 2.79 Å apart that share one Te site. Form B, which is 0.36 eV higher, is a pair of Te atoms 2.71 Å apart that share one Te site. Energies are counted from the interstitial's lowest form. The interstitial's lowest hops are one from form A to form A, in which 3 atoms move together, by 1.65, 1.56 and 1.56 Å, with its saddle at 0.14 eV; one from form A to form A, of 1.93 Å along ⟨110⟩, at 0.31 eV; one from form A to form A, in which 3 atoms move together, by 1.85, 1.41 and 1.41 Å, at 0.36 eV; one from form B to form B, in which 3 atoms move together, by 1.98, 1.38 and 1.38 Å, at 0.44 eV; one from form A to form B, of 1.91 Å, at 0.44 eV. Of 40 candidate hops, 8 were followed to a saddle, and 2 of those proved to be several hops in a row. As the potential relaxes them, without DFT, the hops that it followed to a saddle cross the crystal in all three directions at 0.36 eV. That figure doesn't count as a value. Every barrier, place, length and energy here, but the perfect crystal's, comes from structures that the learned potential relaxed and DFT didn't. In the supercell the potential has 0.36 eV for the saddle that limits its own easiest path, and on the same structures, with no atom moved, a second potential, PET-OMat, has 0.27 eV."]}, "run_times": {"this_calculation": ["The learned potential PET-MAD, relaxations and nudged elastic bands for an interstitial's hops (65 atoms, at least 8 paths, minima and saddles relaxed again with 257 atoms): 6.8 min on 16 vCPUs (AMD EPYC)."]}}